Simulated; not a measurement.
{"formula": "Nb2Ir9Cu", "space_group": "P4/mmm", "property": "orbital make-up of the electronic states", "method": {"name": "r²SCAN, with Löwdin's projections of the states", "program": "our DFT code", "known_error": "In our tests on 61 crystals, our DFT code and VASP agreed within 0.05 eV on a centre and 1 point on a share nine times in ten, but another choice of orbitals often changes a share by 10 to 60% of itself, and typically moves a centre by 0.1 eV, or by 0.3 for an early metal's d and 0.7 for a metal's p."}, "notes": ["Our DFT code projects the states on free atoms' orbitals, made orthogonal by Löwdin's method, and our own script averages over energy, so counts and shares are approximate.", "A shell's centre is the mean energy of the middle 80% of its filled states, over all its element's atoms, and its marks are the means around their 10% and 90% points. Its count includes its share of the bonds, so a formally empty shell has one too.", "Energies are from the Fermi level, and states are counted down to −12 eV, or −17 for Nb 4d. A shell may have gaps between its marks, so its centre is a mean and needn't be a level. Weight in a distant band can pull a mark far out, and the centre too.", "Densities of states are of both spins, and are converged to about 5%, except beside narrow peaks and in dips. Those at the Fermi level are averaged over about 0.1 eV, so beside a steep edge they take in its tail.", "The rest of the states lies in shells that aren't named, such as most elements' outer s, or in no orbital, as between the atoms. Most metals' empty p shells aren't projected on, so their neighbours' counts and shares take in part of that weight.", "These states are calculated without spin–orbit coupling, which would split Ir 5d."], "values": {"filled_shells": {"Nb 4d": {"electrons_per_atom": 4.1, "centre_eV": -3.63, "lower_mark_eV": -6.5, "upper_mark_eV": -1.0}, "Ir 5d": {"electrons_per_atom": 7.9, "centre_eV": -3.41, "lower_mark_eV": -6.1, "upper_mark_eV": -0.8}, "Cu 3d": {"electrons_per_atom": 9.7, "centre_eV": -2.84, "lower_mark_eV": -4.6, "upper_mark_eV": -1.3}}, "states_at_the_fermi_level_per_eV_per_atom": 0.72, "mean_states_per_eV_per_atom_in_ranges_from_the_fermi_level": {"−1.5 to 0 eV": 1.03, "−0.3 to 0 eV": 0.94, "0 to 0.3 eV": 0.61, "0 to 1.5 eV": 0.51}, "shares_at_the_fermi_level_percent": {"Ir 5d": 75, "Nb 4d": 8, "Cu 3d": 5, "the rest": 12}, "states_at_the_fermi_level_per_eV_per_atom_of_its_element": {"Nb 4d": 0.36, "Ir 5d": 0.72, "Cu 3d": 0.41}}, "structure": {"cell": {"a": 3.878, "c": 11.563}, "sites": [["Nb", "2g", 0, 0, 0.3264], ["Ir", "1c", 0.5, 0.5, 0], ["Ir", "2e", 0, 0.5, 0.5], ["Ir", "2h", 0.5, 0.5, 0.3327], ["Ir", "4i", 0, 0.5, 0.1648], ["Cu", "1a", 0, 0, 0]], "relaxed_in": "r²SCAN", "starting_structure": "a calculated one from the Alexandria database"}, "ground_state": {"method": "r²SCAN", "program": "our DFT code", "energy_above_hull_meV_per_atom": 61, "magnetic_order": "none"}, "notes_on_the_results": {"notes": ["Within 1.5 eV of the Fermi level the density of states, per eV and atom and averaged over about 0.1 eV, is highest (1.29) at −1.30 eV. Within 1.5 eV of the Fermi level it is lowest (0.38) at +0.75 eV."]}, "run_times": {"this_property": ["Our DFT code, r²SCAN single point with density of states (12 atoms, 243 k-points, 1,734-point k-mesh for the density of states): 40 s on 16 vCPUs (Intel Xeon)."]}}